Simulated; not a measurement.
{"material": "amorphous SiO₂/largely crystalline HfO₂ with an oxide layer of 75% Ce and 25% Sr", "family": "dipole layers between amorphous silica and largely crystalline hafnia", "design": {"dopant": "Sr", "codopant": "Ce", "share": 75}, "added_cations_1e14_per_cm2": {"Ce": 5.44, "Sr": 1.81}, "method": "Learned potentials made this structure. NEP89 quenched the two films, and PET-MAD relaxed them, and then, with every mass set to 25 u, melted the middle of the stack at 5000 K, held it at 3200 K for 4.5 ps, cooled it to 1400 K in 9 ps and then to 100 K, and relaxed it. r²SCAN at 500 eV (PAW, Γ point, dipole correction) then relaxed it for up to 12 steps, towards 0.12 eV/Å. Atoms tagged 0 stayed where the potentials put them, and those tagged 2 moved as one body. The undoped stacks' and crystalline oxides' values were calculated beforehand in the DFT code, with the same PAW files. A threshold shift is the vacuum step of a blank, which is the same stack with a layer of HfO₂, less this stack's.", "check_against_measurements": "This method missed its check: for six elements, differences between mean shifts were 0.32 V off, where 0.25 was allowed and predicting no change gives 0.44. That supports a large change's direction, and not its size. The other quantities are unchecked. No measured shift was compared for Ce. Measured with Sr alone, in other stacks: the most negative of five caps of unknown dose (Kirsch et al., Applied Physics Letters, 2008), whose shifts were 0.25 to 0.6 V in size (Sivasubramani et al., VLSI Symposium 2007).", "limits": "There is no silicon channel, gate metal or fixed charge, and the layer was put at the interface by hand. The potentials have no explicit long-range electrostatics. PET-MAD's energies favour large dipoles more than r²SCAN's do, so it probably exaggerates differences between layers. The slab's free faces can set its gap. The melt's height is fixed by an assumed volume for each oxide, which the added thickness mostly repeats.", "note": "This is one small glass. Its step scatters from glass to glass by 0.6 to 1.2 V, depending on the layer, so only the mean of many is a prediction. A state's shares are as the DFT code divides it among the atoms, and another division would give other shares.", "zero_of_the_shifts": "The blank only adds HfO₂ to HfO₂, which should shift nothing, yet its vacuum step lies 0.26 ± 0.05 V from that of the stack with no layer, for an unknown cause. So the zero of these shifts is unsure by about that much, and those from the blank were mostly more negative than the measured ones.", "threshold_shift_of_all_cells_V": {"mean": -0.599, "standard_error": 0.063, "cells": 122, "mean_from_the_stack_with_no_layer": -0.347}, "r2SCAN": {"vacuum_step_hafnia_less_silica_eV": -1.461, "slab_gap_eV": 1.216, "highest_filled_state_shares": {"O": 0.94, "Si": 0.02, "Hf": 0.02, "Ce": 0.02, "Sr": 0.0}, "lowest_empty_state_shares": {"O": 0.03, "Si": 0.0, "Hf": 0.0, "Ce": 0.97, "Sr": 0.0}, "threshold_shift_V": 0.066, "largest_force_left_eV_per_angstrom": 0.21, "dopants": {"Ce": {"effective_coordination_number": 5.04, "oxygen_bond_angstrom": 2.221, "share_of_its_oxygens_on_Si": 0.54, "share_of_its_oxygens_on_Hf": 0.42}, "Sr": {"effective_coordination_number": 6.43, "oxygen_bond_angstrom": 2.574, "share_of_its_oxygens_on_Si": 0.54, "share_of_its_oxygens_on_Hf": 0.69}}, "Si_O_Si_bridges": 41, "oxygens_on_one_Si": 15, "O_O_bonds": 0}, "structure_from_the_learned_potentials": {"cell_angstrom": [10.5, 10.5, 29.0], "elements": "O O Si O Si O O O O O Si Si O O O O O O O Si O O Si O O O O O Si O O O O Si O Si O Si O O Si O O O Si O O O Si O Si Si Si Si Si O O O O O O O O O Si Si Si Si O Si O Si O O O Hf O O O O O O O Hf Hf O O O O O Hf Hf O O O O O O Hf Hf O O Hf O Hf O O Hf Hf O Hf Hf O O Hf O Hf O O Hf O O O O O O Hf O Hf O O Hf O O O Hf O Hf Hf O O Hf Hf O O Ce O Sr Ce O O Ce O O Ce O O O Ce Sr Ce O O O O O", "tags": "1110110010000111110001001100101010111010100110110100000000110000011111112122121211122221112122111121111112211221122212222121222211221112112221121111111111111111111111", "positions_angstrom": [[2.841, 6.97, 11.284], [10.332, 4.244, 9.461], [1.339, 0.758, 9.19], [2.556, 7.418, 8.57], [10.344, 4.161, 11.127], [9.448, 0.019, 18.194], [2.048, 0.667, 7.743], [3.734, 3.728, 5.809], [1.359, 9.67, 9.692], [0.396, 8.59, 7.525], [4.088, 7.032, 8.22], [5.14, 9.681, 6.69], [4.251, 5.845, 7.132], [7.691, 2.633, 20.106], [2.834, 2.644, 12.731], [6.546, 3.602, 12.382], [0.557, 7.197, 9.955], [2.963, 6.954, 13.614], [7.866, 5.01, 7.42], [4.957, 4.532, 6.494], [5.914, 10.472, 7.892], [8.327, 10.403, 8.951], [1.022, 4.642, 8.383], [4.654, 8.32, 7.43], [4.616, 2.698, 10.741], [6.488, 8.927, 10.106], [7.579, 8.41, 7.721], [7.849, 2.363, 8.16], [8.842, 7.278, 15.716], [9.134, 9.117, 5.648], [8.949, 4.593, 11.842], [1.551, 3.405, 7.471], [6.703, 4.185, 9.818], [1.189, 8.236, 8.873], [10.06, 7.893, 16.658], [1.676, 6.152, 10.579], [7.034, 6.635, 11.53], [7.139, 3.821, 8.24], [4.888, 7.908, 11.959], [9.204, 5.132, 5.277], [4.088, 6.463, 12.412], [6.347, 9.361, 5.615], [3.873, 10.435, 6.017], [2.193, 5.132, 9.391], [2.669, 2.925, 14.337], [7.524, 7.031, 5.534], [4.588, 5.143, 11.527], [10.353, 1.39, 9.023], [2.306, 0.413, 6.159], [3.749, 0.392, 11.803], [7.704, 5.474, 5.872], [7.001, 9.549, 8.715], [0.225, 5.644, 5.665], [2.143, 3.384, 5.929], [7.676, 8.526, 6.095], [5.615, 3.677, 7.71], [6.231, 4.824, 5.465], [2.024, 1.841, 5.426], [5.078, 6.843, 9.5], [8.206, 1.778, 10.67], [0.423, 7.21, 5.209], [0.58, 5.734, 7.259], [1.295, 9.807, 5.494], [1.266, 4.502, 5.1], [0.193, 8.676, 5.934], [5.956, 7.53, 10.728], [5.637, 3.936, 11.054], [8.73, 1.427, 9.198], [0.949, 5.224, 11.673], [3.345, 1.906, 11.363], [9.143, 0.594, 13.822], [4.88, 5.222, 15.033], [9.19, 6.827, 22.065], [0.415, 2.858, 20.065], [7.441, 9.58, 23.839], [5.693, 8.291, 23.459], [3.876, 0.298, 20.277], [2.195, 4.308, 21.875], [4.54, 10.264, 17.157], [3.944, 1.897, 23.898], [5.772, 1.592, 18.68], [8.251, 8.57, 14.926], [5.186, 5.718, 19.19], [9.197, 3.049, 23.463], [0.442, 0.464, 22.364], [5.698, 4.299, 21.878], [0.446, 1.898, 23.892], [9.224, 5.22, 18.06], [0.434, 0.236, 20.253], [0.645, 8.278, 19.51], [9.191, 8.292, 23.457], [9.287, 9.27, 19.766], [3.938, 9.582, 23.833], [7.442, 7.14, 23.886], [7.478, 0.786, 16.507], [2.116, 0.179, 18.164], [3.871, 3.421, 19.826], [8.699, 7.538, 19.047], [7.442, 5.708, 22.359], [7.778, 1.348, 18.428], [7.375, 10.24, 19.75], [0.267, 5.454, 20.178], [5.254, 9.996, 19.029], [6.681, 4.114, 17.967], [2.204, 9.58, 19.821], [3.94, 7.142, 23.885], [3.942, 4.337, 23.831], [2.056, 4.071, 19.608], [0.579, 1.515, 18.427], [0.438, 9.583, 23.83], [3.941, 5.711, 22.359], [7.124, 6.212, 18.392], [7.537, 5.3, 20.237], [7.446, 1.895, 23.9], [3.943, 0.464, 22.371], [0.444, 4.338, 23.826], [3.981, 6.921, 18.143], [5.696, 9.55, 21.88], [2.193, 6.83, 22.061], [5.697, 3.046, 23.466], [2.195, 1.578, 22.077], [2.61, 8.207, 16.842], [5.692, 6.824, 22.069], [0.967, 5.669, 16.704], [2.19, 9.554, 21.875], [9.195, 4.303, 21.876], [2.195, 3.049, 23.461], [5.696, 1.574, 22.084], [2.668, 10.329, 16.156], [9.342, 2.634, 17.972], [9.193, 1.578, 22.079], [7.444, 0.461, 22.372], [2.341, 5.957, 18.843], [0.651, 0.955, 16.316], [1.172, 3.43, 14.676], [2.191, 8.294, 23.454], [3.777, 8.437, 19.444], [5.848, 3.662, 19.708], [0.442, 5.713, 22.353], [7.447, 4.336, 23.834], [9.186, 9.553, 21.878], [9.19, 3.98, 19.751], [0.2, 6.604, 18.443], [0.443, 7.142, 23.881], [5.914, 8.023, 18.154], [8.667, 2.258, 12.646], [4.44, 6.221, 16.243], [5.874, 8.603, 15.718], [10.157, 3.973, 16.032], [3.985, 9.616, 14.547], [3.675, 4.152, 14.777], [3.013, 9.264, 12.829], [7.537, 6.658, 16.426], [1.4, 9.298, 14.665], [7.56, 5.371, 13.33], [2.211, 1.683, 10.199], [0.054, 2.687, 11.724], [6.252, 4.42, 15.144], [1.551, 7.152, 15.298], [5.469, 2.308, 16.275], [9.457, 10.336, 15.683], [8.723, 3.577, 14.491], [1.614, 3.161, 17.863], [3.159, 1.647, 15.233], [9.552, 6.182, 14.741], [5.226, 6.16, 13.716]]}, "structure_after_r2SCAN": {"cell_angstrom": [10.5, 10.5, 29.0], "elements": "O O Si O Si O O O O O Si Si O O O O O O O Si O O Si O O O O O Si O O O O Si O Si O Si O O Si O O O Si O O O Si O Si Si Si Si Si O O O O O O O O O Si Si Si Si O Si O Si O O O Hf O O O O O O O Hf Hf O O O O O Hf Hf O O O O O O Hf Hf O O Hf O Hf O O Hf Hf O Hf Hf O O Hf O Hf O O Hf O O O O O O Hf O Hf O O Hf O O O Hf O Hf Hf O O Hf Hf O O Ce O Sr Ce O O Ce O O Ce O O O Ce Sr Ce O O O O O", "tags": "1110110010000111110001001100101010111010100110110100000000110000011111112122121211122221112122111121111112211221122212222121222211221112112221121111111111111111111111", "positions_angstrom": [[2.859, 6.942, 11.26], [10.345, 4.224, 9.444], [1.328, 0.745, 9.172], [2.556, 7.418, 8.57], [10.374, 4.102, 11.101], [9.302, -0.199, 17.992], [2.048, 0.667, 7.743], [3.734, 3.728, 5.809], [1.355, 9.663, 9.702], [0.396, 8.59, 7.525], [4.088, 7.032, 8.22], [5.14, 9.681, 6.69], [4.251, 5.845, 7.132], [7.52, 2.42, 19.933], [2.936, 2.377, 12.659], [6.559, 3.523, 12.319], [0.561, 7.195, 9.963], [3.024, 6.829, 13.578], [7.866, 5.01, 7.42], [4.957, 4.532, 6.494], [5.914, 10.472, 7.892], [8.342, 10.384, 8.924], [1.022, 4.642, 8.383], [4.654, 8.32, 7.43], [4.668, 2.616, 10.647], [6.486, 8.928, 10.107], [7.579, 8.41, 7.721], [7.849, 2.363, 8.16], [8.75, 7.228, 15.503], [9.134, 9.117, 5.648], [8.952, 4.526, 11.735], [1.551, 3.405, 7.471], [6.717, 4.196, 9.8], [1.189, 8.236, 8.873], [9.975, 7.784, 16.452], [1.676, 6.134, 10.562], [7.066, 6.605, 11.456], [7.139, 3.821, 8.24], [4.923, 7.827, 11.956], [9.204, 5.132, 5.277], [4.132, 6.374, 12.38], [6.347, 9.361, 5.615], [3.873, 10.435, 6.017], [2.204, 5.128, 9.378], [2.707, 2.745, 14.225], [7.524, 7.031, 5.534], [4.574, 5.056, 11.486], [10.349, 1.38, 9.007], [2.306, 0.413, 6.159], [3.842, 0.216, 11.54], [7.704, 5.474, 5.872], [7.001, 9.549, 8.715], [0.225, 5.644, 5.665], [2.143, 3.384, 5.929], [7.676, 8.526, 6.095], [5.615, 3.677, 7.71], [6.231, 4.824, 5.465], [2.024, 1.841, 5.426], [5.074, 6.832, 9.494], [8.172, 1.748, 10.621], [0.423, 7.21, 5.209], [0.58, 5.734, 7.259], [1.295, 9.807, 5.494], [1.266, 4.502, 5.1], [0.193, 8.676, 5.934], [5.983, 7.505, 10.696], [5.655, 3.869, 11.008], [8.726, 1.411, 9.167], [0.962, 5.191, 11.656], [3.43, 1.765, 11.237], [9.12, 0.365, 13.575], [5.001, 4.97, 14.914], [9.057, 6.592, 21.826], [0.318, 2.621, 19.897], [7.307, 9.344, 23.599], [5.56, 8.056, 23.219], [3.718, 0.063, 20.01], [2.062, 4.072, 21.636], [4.51, 9.971, 16.97], [3.811, 1.662, 23.658], [5.636, 1.311, 18.488], [8.004, 8.525, 14.873], [5.046, 5.462, 19.045], [9.064, 2.813, 23.224], [0.309, 0.228, 22.125], [5.565, 4.064, 21.639], [0.313, 1.662, 23.653], [9.127, 4.968, 17.862], [0.323, 0.003, 20.015], [0.528, 8.05, 19.265], [9.058, 8.056, 23.218], [9.173, 9.011, 19.536], [3.805, 9.346, 23.594], [7.309, 6.904, 23.646], [7.433, 0.768, 16.305], [1.848, -0.119, 17.79], [3.713, 3.158, 19.601], [8.582, 7.3, 18.792], [7.309, 5.473, 22.119], [7.63, 1.134, 18.289], [7.253, 9.984, 19.576], [0.148, 5.226, 19.962], [5.177, 9.705, 18.882], [6.518, 3.864, 17.758], [2.078, 9.369, 19.562], [3.806, 6.906, 23.645], [3.809, 4.101, 23.591], [1.917, 3.859, 19.426], [0.406, 1.301, 18.266], [0.305, 9.347, 23.59], [3.808, 5.475, 22.119], [7.009, 5.947, 18.143], [7.415, 5.091, 19.994], [7.313, 1.66, 23.66], [3.81, 0.228, 22.131], [0.311, 4.103, 23.587], [3.871, 6.642, 17.956], [5.563, 9.314, 21.641], [2.06, 6.594, 21.821], [5.564, 2.81, 23.226], [2.062, 1.342, 21.837], [2.666, 7.884, 16.504], [5.559, 6.588, 21.829], [0.825, 5.538, 16.45], [2.057, 9.318, 21.636], [9.062, 4.067, 21.636], [2.062, 2.814, 23.222], [5.562, 1.339, 21.844], [2.754, 10.025, 15.945], [9.187, 2.422, 17.92], [9.06, 1.343, 21.84], [7.311, 0.225, 22.132], [2.203, 5.719, 18.614], [0.185, 1.248, 16.115], [1.29, 3.46, 14.462], [2.058, 8.058, 23.215], [3.638, 8.198, 19.201], [5.683, 3.435, 19.514], [0.308, 5.477, 22.114], [7.314, 4.1, 23.594], [9.053, 9.318, 21.639], [9.054, 3.76, 19.562], [0.065, 6.37, 18.217], [0.31, 6.907, 23.641], [5.829, 7.751, 17.975], [8.673, 2.159, 12.586], [4.602, 5.879, 16.188], [5.681, 8.203, 15.491], [10.251, 3.554, 15.963], [4.024, 9.53, 14.293], [3.845, 3.852, 14.662], [2.984, 9.168, 12.612], [7.548, 6.396, 16.165], [1.424, 9.187, 14.475], [7.634, 5.3, 13.237], [2.219, 1.662, 10.159], [0.091, 2.633, 11.69], [6.38, 4.185, 14.962], [1.349, 6.971, 15.01], [5.4, 2.118, 16.111], [9.276, 10.259, 15.521], [8.863, 3.513, 14.358], [1.424, 2.998, 17.658], [3.019, 1.444, 15.172], [9.496, 6.39, 14.322], [5.281, 6.028, 13.673]]}, "run_times": ["melt and quench of 2 cells with the learned potential PET-MAD, 64 runs (166 atoms): 2,033 to 5,588 s each on 4 vCPUs (AMD EPYC, Intel Xeon).", "r²SCAN relaxation, 128 runs (166 atoms): 487 to 14,001 s each on 16 vCPUs (AMD EPYC, Intel Xeon).", "HSE06 single point, 4 runs (166 atoms): 531 to 1,068 s each on 16 vCPUs (AMD EPYC, Intel Xeon)."]}